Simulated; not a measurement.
{"formula": "La2Ag3InGa4", "space_group": "P-4m2", "property": "electric field gradients and quadrupole couplings", "method": {"name": "r²SCAN", "program": "dft", "known_error": "In our tests on 74 crystals, 83 quadrupole couplings of various elements lay typically 10% from the measured ones, and within 25% four times in five, though small ones can be far off."}, "notes": ["The gradients are for atoms at rest. Vzz is the tensor's principal value of largest size. A coupling is the size of eQVzz/h, for the isotope's tabulated quadrupole moment Q (Stone, IAEA, INDC(NDS)-0833, 2021). A site's number counts its element's sites in the structure's order.", "Spin–orbit coupling is left out, which can move the gradients at and beside In. In our tests it moved some heavy elements' by next to nothing, and Bi's in Bi₂Se₃ by over half."], "caution": "Some of these results are doubtful; see the notes after them.", "structure": {"cell": {"a": 4.429, "c": 11.021}, "sites": [["La", "2g", 0, 0.5, 0.2584], ["Ag", "1a", 0, 0, 0], ["Ag", "2g", 0, 0.5, 0.6258], ["In", "1b", 0.5, 0.5, 0], ["Ga", "1c", 0.5, 0.5, 0.5], ["Ga", "1d", 0, 0, 0.5], ["Ga", "2g", 0, 0.5, 0.8543]], "relaxed_in": "r²SCAN", "starting_structure": "a calculated one from the Alexandria database"}, "values": {"sites": {"La": {"Vzz_1e21_V_per_m2": 6.36, "asymmetry": 0.44, "isotope": "139La", "quadrupole_coupling_size_MHz": 31.7, "highest_NQR_line_MHz": 6.66}, "Ag1": {"Vzz_1e21_V_per_m2": -4.38, "asymmetry": 0.0}, "Ag2": {"Vzz_1e21_V_per_m2": -0.29, "asymmetry": 0.23}, "In": {"Vzz_1e21_V_per_m2": -7.01, "asymmetry": 0.0, "isotope": "115In", "quadrupole_coupling_size_MHz": 131, "highest_NQR_line_MHz": 21.8}, "Ga1": {"Vzz_1e21_V_per_m2": -6.06, "asymmetry": 0.0, "Vzz_axis": "along c", "isotope": "69Ga", "quadrupole_coupling_size_MHz": 25.0, "highest_NQR_line_MHz": 12.5}, "Ga2": {"Vzz_1e21_V_per_m2": -5.29, "asymmetry": 0.0, "Vzz_axis": "along c", "isotope": "69Ga", "quadrupole_coupling_size_MHz": 21.9, "highest_NQR_line_MHz": 10.9}, "Ga3": {"Vzz_1e21_V_per_m2": -0.49, "asymmetry": 0.39, "Vzz_axis": "at right angles to c", "isotope": "69Ga", "quadrupole_coupling_size_MHz": 2.04, "highest_NQR_line_MHz": 1.04}}}, "ground_state": {"method": "r²SCAN", "program": "dft", "energy_above_hull_meV_per_atom": 42, "magnetic_order": "none"}, "notes_on_the_results": {"notes": ["At Ga3, a coarser mesh of k-points changes the gradient by 11%.", "By Löwdin's projections, Ga1's p orbital along the axis of Vzz holds 0.94 electrons, and the two across it 0.74 each on average; Ga2's p orbital along the axis of Vzz holds 0.92 electrons, and the two across it 0.74 each on average; Ga3's p orbital along the axis of Vzz holds 0.89 electrons, and the two across it 0.80 each on average. These counts move charge from anions to cations, so they compare only between sites with like neighbours, and to about 0.03 electron. In our tests an imbalance of under 0.2 electron followed the gradient poorly.", "At La, Ag1, Ag2 and In, a coarser mesh of k-points may change the gradient by up to a quarter, or by 0.04 × 10²¹ V/m² where it is small."]}, "run_times": {"this_property": ["r²SCAN single point with electric field gradients (10 atoms, 1,960 k-points): 31 s on 16 vCPUs (AMD EPYC).", "r²SCAN single point with electric field gradients (10 atoms, 784 k-points): 58 s on 4 vCPUs (AMD EPYC).", "r²SCAN single point (10 atoms, 384 k-points): 51 s on 4 vCPUs (AMD EPYC).", "Together these used 16 vCPU-minutes."]}}